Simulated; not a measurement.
{"material": "amorphous SiO₂/largely crystalline HfO₂ with an oxide layer of Ba, at 3.6×10¹⁴ cations/cm²", "family": "thinner and thicker dipole layers between amorphous silica and largely crystalline hafnia", "design": {"dopant": "Ba", "codopant": null, "share": 50, "cations": 4}, "added_cations_1e14_per_cm2": {"Ba": 3.63}, "method": "Learned potentials made this structure. NEP89 quenched the two films, and PET-MAD relaxed them, and then, with every mass set to 25 u, melted the middle of the stack at 5000 K, held it at 3200 K for 4.5 ps, cooled it to 1400 K in 9 ps and then to 100 K, and relaxed it. r²SCAN at 500 eV (PAW, Γ point, dipole correction) then relaxed it for up to 12 steps, towards 0.12 eV/Å. Atoms tagged 0 stayed where the potentials put them, and those tagged 2 moved as one body. The undoped stacks' and crystalline oxides' values were calculated beforehand in the DFT code, with the same PAW files. A threshold shift is the vacuum step of a blank, which is the same stack with a layer of HfO₂, less this stack's. The blank's layer has as many cations as this one. What HSE06 adds to the blank is taken from a blank with eight. No cell was tested for whether bonds still join the silica to the hafnia.", "check_against_measurements": "At this dose the method failed its check. With La, Al and Y, mean shifts from the blank were 0.165 V off, where predicting no shift gives 0.166, though the three came out in the measured order. From the stack with no layer, which wasn't the check's zero, they were 0.05 V off. The measured values were interpolated or scaled from other doses, and the other elements and quantities are unchecked at this one. No measured shift was compared for Ba.", "limits": "There is no silicon channel, gate metal or fixed charge, and the layer was put at the interface by hand. The potentials have no explicit long-range electrostatics. PET-MAD's energies favour large dipoles more than r²SCAN's do, so it probably exaggerates differences between layers. The slab's free faces can set its gap. The melt's height is fixed by an assumed volume for each oxide, which the added thickness mostly repeats.", "note": "This is one small glass. Its step scatters from glass to glass by 0.6 to 1.2 V, depending on the layer, so only the mean of many is a prediction. A state's shares are as the DFT code divides it among the atoms, and another division would give other shares.", "zero_of_the_shifts": "The blank only adds HfO₂ to HfO₂, which should shift nothing, yet its vacuum step lies 0.21 ± 0.05 V from that of the stack with no layer, for an unknown cause. So the zero of these shifts is unsure by about that much, and those from the blank were mostly more negative than the measured ones.", "threshold_shift_of_all_cells_V": {"mean": -0.871, "standard_error": 0.087, "cells": 127, "mean_from_the_stack_with_no_layer": -0.658}, "r2SCAN": {"vacuum_step_hafnia_less_silica_eV": -1.041, "slab_gap_eV": 3.753, "highest_filled_state_shares": {"O": 0.94, "Si": 0.04, "Hf": 0.01, "Ba": 0.02}, "lowest_empty_state_shares": {"O": 0.43, "Si": 0.0, "Hf": 0.55, "Ba": 0.02}, "threshold_shift_V": -0.691, "largest_force_left_eV_per_angstrom": 0.111, "dopants": {"Ba": {"effective_coordination_number": 5.58, "oxygen_bond_angstrom": 2.717, "share_of_its_oxygens_on_Si": 0.58, "share_of_its_oxygens_on_Hf": 0.63}}, "Si_O_Si_bridges": 43, "oxygens_on_one_Si": 10, "O_O_bonds": 0}, "structure_from_the_learned_potentials": {"cell_angstrom": [10.5, 10.5, 28.0], "elements": "O O O O Si O O Si Si Si O O Si O O O O Si Si O O O O O Si Si O Si O O O O O Si Si Si O Si Si Si Si O O O O O O Si O O O O O O O O O O Si Si Si O O Si O O Si O O O Si O O O O O Hf O O Hf O O O O Hf O O O O O O O Hf O Hf O Hf O O Hf O O Hf Hf Hf Hf O Hf Hf O O Hf O O Hf O O O O O O Hf Hf O Hf O O O O O Hf Hf Hf O O Hf O Hf O O Hf O O O O Ba Ba O Ba Ba O O", "tags": "10110100000110001001000101100101011111111000110110010101111011101001000121111222212212211111221112221112111221121212212121112112121222221221122211111111", "positions_angstrom": [[2.107, 6.089, 10.554], [8.428, 9.501, 7.336], [1.142, 2.831, 9.595], [3.156, 6.048, 17.13], [6.46, 1.243, 5.86], [8.123, 8.522, 12.333], [7.334, 5.438, 5.577], [0.918, 10.482, 6.374], [5.293, 10.36, 8.105], [8.407, 6.592, 6.035], [3.147, 2.494, 5.943], [10.271, 4.132, 14.819], [7.053, 8.236, 11.216], [2.041, 4.934, 5.913], [6.105, 4.55, 7.827], [6.341, 0.931, 7.452], [5.079, 10.467, 9.681], [0.314, 2.493, 8.187], [7.405, 8.448, 8.032], [1.893, 9.69, 9.977], [0.814, 1.424, 7.097], [8.409, 8.034, 5.205], [5.873, 8.886, 7.643], [4.871, 5.335, 9.912], [0.693, 5.272, 6.781], [4.947, 0.014, 11.28], [5.534, 1.413, 11.885], [3.574, 0.929, 5.988], [9.287, 2.164, 8.58], [5.262, 2.748, 9.612], [3.861, 0.274, 7.464], [3.461, 10.485, 11.91], [2.281, 0.068, 5.476], [0.513, 9.362, 9.206], [2.93, 6.533, 11.907], [1.107, 3.594, 13.98], [6.37, 3.95, 11.597], [0.808, 6.292, 9.593], [9.104, 1.427, 10.014], [7.486, 6.123, 15.752], [2.336, 9.335, 11.51], [7.872, 6.982, 7.527], [10.147, 10.115, 5.426], [5.003, 0.852, 5.19], [5.805, 9.214, 11.747], [0.119, 7.805, 9.695], [0.218, 3.897, 7.446], [6.252, 2.466, 10.878], [1.336, 2.049, 14.041], [9.927, 5.966, 6.01], [1.153, 6.205, 8.009], [6.575, 6.666, 11.402], [7.592, 0.254, 5.2], [1.15, 9.231, 12.531], [3.555, 4.084, 7.954], [7.525, 1.566, 10.382], [3.359, 8.04, 11.512], [2.015, 6.574, 13.212], [0.35, 3.6, 10.868], [6.264, 4.364, 6.195], [5.587, 5.395, 11.362], [9.86, 10.459, 9.759], [10.348, 5.073, 10.201], [4.898, 4.13, 8.867], [9.731, 2.435, 11.152], [6.743, 2.852, 5.745], [3.355, 4.049, 6.328], [0.94, 4.025, 12.325], [0.94, 9.397, 7.578], [4.732, 4.597, 5.64], [8.635, 9.6, 5.727], [7.444, 8.497, 9.661], [4.525, 9.501, 20.995], [0.696, 7.909, 15.251], [0.533, 9.812, 16.998], [2.297, 4.499, 14.729], [10.026, 4.078, 16.809], [7.294, 0.754, 22.754], [1.996, 9.499, 20.788], [0.754, 2.501, 22.377], [7.293, 7.757, 22.766], [8.359, 4.317, 19.266], [7.293, 4.25, 22.76], [4.85, 4.255, 22.803], [4.505, 0.5, 17.504], [4.85, 7.749, 22.806], [4.529, 2.503, 20.99], [6.192, 6.558, 16.726], [0.675, 2.303, 17.019], [6.886, 5.471, 14.458], [0.544, 4.234, 18.665], [4.283, 5.658, 12.313], [5.998, 2.502, 22.383], [9.772, 9.5, 20.997], [2.157, 6.508, 15.268], [5.858, 7.672, 18.933], [7.218, 2.67, 18.703], [4.851, 0.754, 22.806], [7.244, 6.01, 20.805], [5.997, 9.501, 22.386], [8.574, 2.492, 17.175], [0.65, 7.779, 18.586], [9.761, 0.81, 17.642], [0.748, 6.002, 22.379], [1.776, 2.583, 18.757], [1.754, 9.481, 18.694], [5.737, 9.378, 16.995], [3.41, 7.751, 21.274], [5.993, 6.002, 22.386], [3.182, 9.423, 17.252], [3.028, 4.181, 19.134], [8.657, 7.753, 21.288], [3.137, 7.721, 19.14], [7.243, 9.503, 20.801], [7.088, 5.92, 18.655], [4.527, 6.003, 20.986], [10.106, 4.255, 22.808], [8.477, 0.696, 19.199], [2.047, 7.754, 22.752], [3.196, 0.906, 19.033], [9.773, 6.005, 20.993], [1.788, 5.918, 18.629], [7.158, 9.362, 18.585], [0.658, 0.764, 19.099], [3.413, 4.252, 21.271], [4.208, 1.678, 16.076], [6.104, 0.921, 18.588], [2.0, 2.504, 20.788], [8.399, 7.652, 18.879], [2.047, 4.248, 22.746], [4.419, 7.705, 17.42], [3.415, 0.752, 21.272], [8.661, 4.254, 21.286], [10.106, 0.753, 22.806], [9.776, 2.505, 20.994], [0.752, 9.499, 22.378], [8.562, 9.641, 17.113], [8.664, 0.753, 21.283], [2.046, 0.749, 22.742], [6.021, 4.154, 18.2], [9.982, 8.003, 16.863], [1.997, 6.008, 20.793], [10.104, 7.75, 22.81], [7.249, 2.507, 20.799], [0.561, 5.945, 16.822], [4.794, 4.093, 15.582], [6.184, 8.56, 14.371], [3.858, 7.619, 15.308], [2.009, 10.391, 14.711], [9.946, 7.051, 13.005], [8.321, 5.311, 16.912], [8.443, 7.421, 15.472]]}, "structure_after_r2SCAN": {"cell_angstrom": [10.5, 10.5, 28.0], "elements": "O O O O Si O O Si Si Si O O Si O O O O Si Si O O O O O Si Si O Si O O O O O Si Si Si O Si Si Si Si O O O O O O Si O O O O O O O O O O Si Si Si O O Si O O Si O O O Si O O O O O Hf O O Hf O O O O Hf O O O O O O O Hf O Hf O Hf O O Hf O O Hf Hf Hf Hf O Hf Hf O O Hf O O Hf O O O O O O Hf Hf O Hf O O O O O Hf Hf Hf O O Hf O Hf O O Hf O O O O Ba Ba O Ba Ba O O", "tags": "10110100000110001001000101100101011111111000110110010101111011101001000121111222212212211111221112221112111221121212212121112112121222221221122211111111", "positions_angstrom": [[2.225, 6.022, 10.466], [8.428, 9.501, 7.336], [1.189, 2.783, 9.553], [3.384, 5.597, 16.962], [6.46, 1.243, 5.86], [8.272, 8.496, 12.29], [7.334, 5.438, 5.577], [0.918, 10.482, 6.374], [5.293, 10.36, 8.105], [8.407, 6.592, 6.035], [3.147, 2.494, 5.943], [10.535, 3.679, 14.695], [7.17, 8.241, 11.203], [2.041, 4.934, 5.913], [6.105, 4.55, 7.827], [6.341, 0.931, 7.452], [5.115, 10.453, 9.685], [0.314, 2.493, 8.187], [7.405, 8.448, 8.032], [1.972, 9.669, 9.95], [0.814, 1.424, 7.097], [8.409, 8.034, 5.205], [5.873, 8.886, 7.643], [4.953, 5.362, 9.882], [0.693, 5.272, 6.781], [5.035, -0.011, 11.29], [5.581, 1.418, 11.863], [3.574, 0.929, 5.988], [9.287, 2.164, 8.58], [5.245, 2.738, 9.603], [3.861, 0.274, 7.464], [3.553, 10.397, 11.911], [2.281, 0.068, 5.476], [0.571, 9.345, 9.216], [3.065, 6.445, 11.816], [1.373, 3.285, 13.803], [6.507, 3.937, 11.487], [0.877, 6.266, 9.596], [9.133, 1.398, 10.002], [7.697, 5.692, 15.562], [2.448, 9.258, 11.458], [7.872, 6.982, 7.527], [10.147, 10.115, 5.426], [5.003, 0.852, 5.19], [5.936, 9.219, 11.749], [0.204, 7.784, 9.732], [0.218, 3.897, 7.446], [6.292, 2.446, 10.825], [1.701, 1.763, 13.735], [9.927, 5.966, 6.01], [1.153, 6.205, 8.009], [6.685, 6.666, 11.391], [7.592, 0.254, 5.2], [1.268, 9.072, 12.475], [3.555, 4.084, 7.954], [7.549, 1.521, 10.342], [3.472, 7.962, 11.426], [2.139, 6.392, 13.103], [0.425, 3.536, 10.827], [6.264, 4.364, 6.195], [5.72, 5.38, 11.31], [9.917, 10.442, 9.76], [10.432, 5.043, 10.225], [4.898, 4.13, 8.867], [9.767, 2.414, 11.125], [6.743, 2.852, 5.745], [3.355, 4.049, 6.328], [1.142, 3.865, 12.225], [0.94, 9.397, 7.578], [4.732, 4.597, 5.64], [8.635, 9.6, 5.727], [7.509, 8.514, 9.646], [4.736, 9.033, 20.819], [0.883, 7.533, 15.144], [0.744, 9.37, 16.883], [2.551, 4.201, 14.533], [10.238, 3.623, 16.659], [7.505, 0.286, 22.579], [2.207, 9.031, 20.613], [0.965, 2.033, 22.201], [7.504, 7.289, 22.59], [8.581, 3.857, 19.076], [7.504, 3.782, 22.585], [5.061, 3.787, 22.627], [4.728, 0.043, 17.344], [5.061, 7.281, 22.63], [4.74, 2.035, 20.814], [6.412, 6.11, 16.556], [0.911, 1.828, 16.826], [7.073, 5.08, 14.26], [0.766, 3.761, 18.492], [4.419, 5.602, 12.265], [6.21, 2.034, 22.208], [9.983, 9.032, 20.822], [2.361, 6.162, 15.125], [6.085, 7.21, 18.775], [7.43, 2.219, 18.528], [5.063, 0.286, 22.63], [7.456, 5.542, 20.63], [6.208, 9.033, 22.211], [8.793, 2.036, 17.01], [0.883, 7.325, 18.436], [9.976, 0.362, 17.499], [0.959, 5.534, 22.204], [1.998, 2.121, 18.586], [1.974, 9.034, 18.536], [5.961, 8.928, 16.849], [3.622, 7.283, 21.099], [6.204, 5.534, 22.211], [3.405, 8.978, 17.103], [3.248, 3.714, 18.952], [8.869, 7.285, 21.112], [3.359, 7.257, 18.972], [7.454, 9.035, 20.626], [7.313, 5.458, 18.474], [4.739, 5.535, 20.811], [10.317, 3.787, 22.632], [8.685, 0.238, 19.031], [2.258, 7.287, 22.577], [3.412, 0.446, 18.861], [9.985, 5.537, 20.818], [2.008, 5.456, 18.455], [7.376, 8.909, 18.42], [0.866, 0.328, 18.957], [3.625, 3.785, 21.096], [4.396, 1.218, 15.921], [6.318, 0.47, 18.424], [2.211, 2.036, 20.613], [8.634, 7.181, 18.668], [2.258, 3.78, 22.57], [4.636, 7.249, 17.275], [3.626, 0.284, 21.096], [8.872, 3.786, 21.111], [10.318, 0.285, 22.63], [9.987, 2.037, 20.818], [0.963, 9.031, 22.203], [8.769, 9.204, 16.954], [8.875, 0.285, 21.108], [2.258, 0.281, 22.567], [6.239, 3.699, 18.017], [10.179, 7.56, 16.747], [2.208, 5.54, 20.617], [10.316, 7.282, 22.634], [7.46, 2.039, 20.624], [0.773, 5.505, 16.674], [5.003, 3.69, 15.431], [6.364, 8.194, 14.29], [4.074, 7.229, 15.176], [2.181, 10.133, 14.67], [10.105, 6.957, 12.874], [8.525, 4.843, 16.7], [8.654, 6.993, 15.316]]}, "run_times": ["melt and quench of 2 cells with the learned potential PET-MAD, 64 runs (152 atoms): 2,449 to 5,325 s each on 4 vCPUs (AMD EPYC, Intel Xeon).", "r²SCAN relaxation, 127 runs (152 atoms): 85 to 1,193 s each on 16 vCPUs (AMD EPYC, Intel Xeon).", "HSE06 single point, 4 runs (152 atoms): 328 to 542 s each on 16 vCPUs (AMD EPYC)."]}